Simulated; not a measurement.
{"formula": "K3(CO3)F", "space_group": "R-3c", "property": "point defect", "of": {"defect": "interstitial H"}, "method": {"name": "r²SCAN supercell at one k-point, searched from several starting structures in PBEsol, relaxed in VASP, given its energies by single points in our DFT code, corrected for its size, and set against HSE06's band edges", "program": "VASP 6.6.1 for the supercells' structures, with our DFT code for their energies, our DFT code for the band edges and the permittivity, and pydefect 0.10.1 for the correction", "known_error": "Hydrogen's levels were 0.07 eV from measured ones on average in eight semiconductors, though in wide gaps it came out deep where a shallow state is also seen; formation energies were 0.5 eV off for Schottky and Frenkel pairs, nearly all in halides, and a like calculation of neutral oxygen vacancies was 0.8 eV off. All those tests but the oxygen vacancies' had VASP's energies for the supercells, and not our DFT code's. The cells weren't relaxed again in our DFT code, which would usually change the energies only slightly."}, "notes": ["Charges from +1 to −1 were calculated, in a supercell of 64 atoms whose images lie 10.1 Å apart. There, at one mean-value k-point, away from Γ, VASP relaxed eleven defect structures with PBEsol, and then, with r²SCAN, the best at each charge that the defect held. A relaxation stops, often at its first step in the second functional, once it is predicted to gain under 4 meV more in the first or 8 meV in the second, and that gain is counted. One that runs out of steps may have up to 50 meV left. The size correction (after Kumagai and Oba) uses a static permittivity of 6.0 to 6.6 by axis.", "Only its likeliest places were calculated, so a lower one may have been missed. Only the nearest neighbours are listed, so longer bonds may be left out. HSE06 often makes so wide a gap too narrow, by a few tenths of an eV or, in the widest, by over 2 eV, so levels may lie further from one edge or both than is given, and one just inside the true gap may be missed. The edges' error also passes into the formation energies of charged states, and of those with a shallow or localised carrier.", "The remaining notes are on the crystal's structure and ground state.", "The gap in r²SCAN is typically 20 to 30% too narrow, by our tests."], "structure": {"cell": {"a": 7.421, "c": 16.106}, "sites": [["K", "18e", 0.4305, 0, 0.25], ["C", "6a", 0, 0, 0.25], ["O", "18e", 0.8254, 0, 0.25], ["F", "6b", 0, 0, 0]], "relaxed_in": "r²SCAN", "starting_structure": "a measured one from the Crystallography Open Database"}, "values": {"host_band_gap_eV": 5.87, "stable_charges": [1, -1], "transition_levels": [{"charges": "+1/-1", "above_valence_band_eV": 3.32, "below_conduction_band_eV": 2.55}], "formation_energy_with_fermi_level_at_valence_band_top_eV": {"+1": -0.92, "0": 3.18, "-1": 5.72}, "formation_energy_with_fermi_level_in_mid_gap_eV": 2.02, "growth_for_these_energies": {"favours_the_defect": "most", "chemical_potentials_from_elements_at_0_K_eV": {"H": -0.71}, "in_equilibrium_with": ["H₂ gas at 1000 K and 1 bar"]}}, "ground_state": {"method": "r²SCAN", "program": "our DFT code", "energy_above_hull_meV_per_atom": 3, "magnetic_order": "none"}, "notes_on_the_results": {"notes": ["Aligned by the mean electrostatic potential, HSE06's valence-band top lies 0.89 eV below r²SCAN's, and its conduction-band bottom 0.30 eV above r²SCAN's, whose gap is 4.68 eV with the supercell's settings. Unless it is said below, a deep level stays put while those edges move, so its depth changes by that edge's shift.", "The formation energies and levels are from single points in our DFT code with r²SCAN, at the same k-point, on the structures that VASP relaxed: the perfect cell's and the defect's at charges of +1, 0 and −1. The elements' energies are our DFT code's too, as the chemical potentials are. The structures, the spins and the orbitals that decide which states count are VASP's. So are r²SCAN's own gap and band edges above.", "The level (+1/−1) takes more than one electron at once (negative U), and there the charge 0 lies 0.78 eV higher.", "At a charge of +1, it has 1 O at 0.99 Å. At a charge of −1, it has 1 C at 1.15 Å.", "H₂ is taken as no richer than at 1000 K and 1 bar, and all else is at 0 K. Steam and hydrogen's other gaseous compounds are counted only as solids at 0 K, so in a crystal that hydrogen reduces easily the true formation energy is higher. With the Fermi level less than 0.92 eV above the valence-band top, or less than 0.15 eV below the conduction-band bottom, its energy is below zero, so it would form until it had pushed the Fermi level back."]}, "run_times": {"this_property": ["Our DFT code, r²SCAN single point (16 atoms, 50 k-points): 9 s on 4 vCPUs (AMD EPYC).", "Our DFT code, HSE06 single point (16 atoms, 3×3×3 k-mesh): 16 s on 16 vCPUs (AMD EPYC).", "Our DFT code, r²SCAN single point with band energies (16 atoms, 80 k-points, bands at 4 k-points): 12 s on 4 vCPUs (AMD EPYC).", "Our DFT code, r²SCAN DFPT Γ-point phonons, permittivity and Born charges with their ground state (16 atoms, 50 k-points, further k-points of its own for the field's response): 29 s on 16 vCPUs (AMD EPYC).", "pydefect, finite-size charge corrections, 13 runs: 2 to 3 s each on 4 vCPUs, summing to 27 s.", "Our DFT code, r²SCAN single point, 4 runs (1 k-point): from 13 s (65 atoms, charged cell) to 50 s (65 atoms, spin-polarised) on 4 vCPUs (Intel Xeon), summing to 92 s.", "Its runs, timed or not, include those on the perfect crystal, and any on an element, but not those behind its hull of competing phases."]}}